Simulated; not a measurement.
{"formula": "Pr5Ni19", "space_group": "R-3m", "property": "magnetic ground state among collinear orders", "method": {"name": "r²SCAN", "program": "our DFT code", "known_error": "On metals of V to Ni other than oxides and halides in our tests, it told rightly whether a magnet has a net moment or is an antiferromagnet in 82 of 96, made strong magnets' net moments 14% too large on average, and gave moments to 13 of 22 that have no magnetic order. Its competing phases and elements may have used any of our builds. Put on one zero, their energies agreed within 0.13 meV per atom in nine of ten, but about one magnetic run in fifty ended in another state."}, "notes": ["The moments are spins alone, and a site's is that within a sphere whose radius is about 0.4 of its atom's shortest bond.", "A label such as Pr1 counts that element's sites, in the structure's order.", "Moments that are too large can reverse the polarisation's sign, as they do in iron.", "Pr is calculated as trivalent, with its 4f electrons held in the core, so their moment and levels are left out. Its PAW file is pslibrary's, regenerated with an added f projector that was set by agreement with VASP.", "In our tests r²SCAN made most magnetic metals' net moments too large, a few by over half. A weak moment can be several times too large, and even a large one may not be real."], "caution": "Some of these results are doubtful; see the notes after them.", "structure": {"cell": {"a": 4.98, "c": 48.286}, "sites": [["Pr", "3a", 0, 0, 0], ["Pr", "6c", 0, 0, 0.0782], ["Pr", "6c", 0, 0, 0.1514], ["Ni", "3b", 0, 0, 0.5], ["Ni", "6c", 0, 0, 0.2515], ["Ni", "6c", 0, 0, 0.3333], ["Ni", "6c", 0, 0, 0.4148], ["Ni", "18h", 0.1666, 0.8334, 0.2927], ["Ni", "18h", 0.166, 0.834, 0.4554]], "relaxed_in": "r²SCAN", "starting_structure": "a calculated one from the Materials Project"}, "values": {"magnetic_order_without_4f_moments": "ferromagnetic", "kind_of_order_is_decided_in_this_method": false, "net_moment_without_4f_moments_μB_per_formula_unit": 5.05, "magnetisation_without_4f_moments_T": 0.17, "site_moments_without_4f_moments_μB": {"Pr1": -0.07, "Pr2": -0.06, "Pr3": -0.05, "Ni1": 0.07, "Ni2": 0.35, "Ni3": 0.36, "Ni4": 0.36, "Ni5": 0.48, "Ni6": 0.24}, "spin_polarisation_at_fermi_level_percent_without_4f_moments": -36, "list_of_orders": [{"order": "parallel spins", "energy_meV_per_magnetic_atom": 0}, {"order": "spins opposed in none of the Ni4–Ni5 pairs at 2.44 Å, none of the Ni5–Ni5 pairs at 3.92 Å and all of the Ni6–Ni6 pairs at 4.54 Å", "energy_meV_per_magnetic_atom": 0.5}, {"order": "spins opposed in none of the Ni4–Ni5 pairs at 2.44 Å, all of the Ni5–Ni5 pairs at 3.92 Å and all of the Ni6–Ni6 pairs at 4.54 Å (0.3 μB on only 8/9 of the Ni)", "energy_meV_per_magnetic_atom": 8.5}]}, "ground_state": {"method": "r²SCAN", "program": "our DFT code", "energy_above_hull_meV_per_atom": 0}, "notes_on_the_results": {"notes": ["By their coarse meshes of k-points, the list's energies can be several meV off.", "The polarisation is averaged over about 0.1 eV, and is negative since it favours the minority spin.", "The magnetic order is undecided, since the lowest states are too close to rank with confidence. One of them has opposed spins and no net moment, and the values are for another.", "This is the lowest state found from 79 collinear starts. The list's distances and energies, per magnetic atom, are from rougher runs with fewer k-points, on the structure relaxed from parallel spins. With the full k-points, and relaxed only where that promised a gain, the best other state lies 0.4 meV per magnetic atom higher. The list leaves out further states, from +12.6 up. The atoms that count as magnetic here are 63% of the Ni."]}}